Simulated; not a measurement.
{"formula": "Cu2CdGeS4", "space_group": "Pmn2_1", "property": "relaxed structure and ground state", "method": {"name": "vdW-DF2", "program": "VASP 6.6.1", "in_general": "The crystal is relaxed with density functional theory in VASP, a plane-wave PAW code, using vdW-DF2, a nonlocal van der Waals functional, with spin. DFT starts from a learned potential's guess (PET-MAD or PET-OMat) where that lies near the starting structure, and from the starting structure too where the guess goes far. A few collinear magnetic orders are tried wherever a moment survives, and the relaxation keeps the starting symmetry unless such an order lowers it. All this is at 0 K, for perfectly ordered crystals, without zero-point energy, spin–orbit coupling or a Hubbard U. VASP gives the energies, forces and stresses, and our own optimiser moves the atoms and the cell, with the stress corrected for the finite cutoff."}, "structure": {"cell": {"a": 8.003, "b": 6.83, "c": 6.559}, "sites": [["Cu", "4b", 0.2499, 0.1701, 0], ["Cd", "2a", 0, 0.3423, 0.4992], ["Ge", "2a", 0, 0.6757, 0.9968], ["S", "2a", 0, 0.3442, 0.9012], ["S", "2a", 0, 0.7012, 0.3544], ["S", "4b", 0.2313, 0.8434, 0.8648]], "relaxed_in": "vdW-DF2", "starting_structure": "a measured one from the Crystallography Open Database", "before_relaxation": {"space_group": "Pmn2_1", "cell": {"a": 7.692, "b": 6.555, "c": 6.299}, "sites": [["Cu", "4b", 0.248, 0.176, 0], ["Cd", "2a", 0, 0.348, 0.495], ["Ge", "2a", 0, 0.679, 0.99], ["S", "2a", 0, 0.351, 0.894], ["S", "2a", 0, 0.699, 0.338], ["S", "4b", 0.226, 0.844, 0.859]]}}, "values": {"volume_Å3_per_atom": 22.41, "density_g_per_cm3": 4.08, "formation_energy_eV_per_atom": -0.474, "band_gap_eV": 0.0, "magnetic_order": "none"}, "measured": ["Measured at an unlisted temperature: a = 7.692 Å, b = 6.555 Å and c = 6.299 Å (Parthé et al., Acta Crystallographica B 25, 1164, 1969; COD 2107119). The relaxed volume is 12.9% larger. In the measured cell, the relaxed fractional coordinates put every atom within 0.07 Å of its measured place."], "notes_on_the_results": {"notes": ["Relaxed Cu₂CdGeS₄: space group Pmn2_1, 16 atoms in the primitive cell, 22.41 Å³ per atom, 4.08 g/cm³", "Neighbours: Cu has 4 S (1 at 2.39, 1 at 2.40 and 2 at 2.41 Å) [CuS₄ tetrahedron, angles 104 to 114°]. Cd has 4 S (1 at 2.63, 1 at 2.64 and 2 at 2.65 Å) [CdS₄ tetrahedron]. Ge has 4 S (2 at 2.34 and 2 at 2.35 Å) [GeS₄ tetrahedron, angles 104 to 112°]. S1 has 1 Ge at 2.35 Å, 2 Cu at 2.41 Å and 1 Cd at 2.64 Å. S2 has 1 Ge at 2.35 Å, 2 Cu at 2.39 Å and 1 Cd at 2.63 Å. S3 has 1 Ge at 2.34 Å, 2 Cu at 2.40 and 2.41 Å and 1 Cd at 2.65 Å. The shortest Cu–Cd distance is 3.89 Å, Cu–Ge 3.92 Å, Cd–Ge 3.98 Å and Cu–Cu 4.00 Å.", "Formation energy: −0.474 eV per atom, from fcc Cu (space group Fm-3m), hcp Cd (space group P6_3/mmc), Ge (space group Fd-3m) and orthorhombic S₈ (space group Fddd).", "Magnetism: no moments. No lower state came from starting with parallel spins.", "Band gap (vdW-DF2): none, or under 0.05 eV, as the valence and conduction bands touch or nearly do. They are at most 0.01 eV apart, and the search goes no further. The density of states at the Fermi level, averaged over about 0.1 eV, is under 0.02 per eV per atom."]}, "run_times": {"this_calculation": ["VASP, vdW-DF2 single point, 4 runs (16 atoms): from 54 s (3×3×3 k-mesh, spin-polarised, light settings) to 3.1 min (72 k-points, spin-polarised, light settings) on 32 vCPUs (AMD EPYC), summing to 7.8 min.", "The learned potential PET-OMat, finite-difference Hessian to precondition DFT's relaxation (16 atoms): 8 s on 4 vCPUs (Intel Xeon).", "VASP, vdW-DF2 relaxation (16 atoms, 72 k-points, 4 steps): 4.9 min on 32 vCPUs (AMD EPYC).", "VASP, vdW-DF2 single point with band energies (16 atoms, 120 k-points, bands at 348 k-points): 12 min on 32 vCPUs (AMD EPYC).", "Together these used 13 vCPU-hours."]}}